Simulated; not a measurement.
{"material": "amorphous SiO₂/largely crystalline HfO₂ with an oxide layer of 75% Y and 25% Ge", "family": "dipole layers between amorphous silica and largely crystalline hafnia", "design": {"dopant": "Y", "codopant": "Ge", "share": 25}, "added_cations_1e14_per_cm2": {"Ge": 1.81, "Y": 5.44}, "method": "Learned potentials made this structure. NEP89 quenched the two films, and PET-MAD relaxed them, and then, with every mass set to 25 u, melted the middle of the stack at 5000 K, held it at 3200 K for 4.5 ps, cooled it to 1400 K in 9 ps and then to 100 K, and relaxed it. r²SCAN at 500 eV (PAW, Γ point, dipole correction) then relaxed it for up to 12 steps, towards 0.12 eV/Å. Atoms tagged 0 stayed where the potentials put them, and those tagged 2 moved as one body. The undoped stacks' and crystalline oxides' values were calculated beforehand in the DFT code, with the same PAW files. A threshold shift is the vacuum step of a blank, which is the same stack with a layer of HfO₂, less this stack's.", "check_against_measurements": "This method missed its check: for six elements, differences between mean shifts were 0.32 V off, where 0.25 was allowed and predicting no change gives 0.44. That supports a large change's direction, and not its size. The other quantities are unchecked. No measured shift was compared for Ge. Measured with Y alone, in other stacks: −0.14 V for 0.1 nm of its oxide, and −0.22 V for 0.7 nm (Zheng et al., IEEE Transactions on Electron Devices, 2022).", "limits": "There is no silicon channel, gate metal or fixed charge, and the layer was put at the interface by hand. The potentials have no explicit long-range electrostatics. PET-MAD's energies favour large dipoles more than r²SCAN's do, so it probably exaggerates differences between layers. The slab's free faces can set its gap. The melt's height is fixed by an assumed volume for each oxide, which the added thickness mostly repeats.", "note": "This is one small glass. Its step scatters from glass to glass by 0.6 to 1.2 V, depending on the layer, so only the mean of many is a prediction. A state's shares are as the DFT code divides it among the atoms, and another division would give other shares.", "zero_of_the_shifts": "The blank only adds HfO₂ to HfO₂, which should shift nothing, yet its vacuum step lies 0.26 ± 0.05 V from that of the stack with no layer, for an unknown cause. So the zero of these shifts is unsure by about that much, and those from the blank were mostly more negative than the measured ones.", "threshold_shift_of_all_cells_V": {"mean": -0.322, "standard_error": 0.075, "cells": 128, "mean_from_the_stack_with_no_layer": -0.057}, "r2SCAN": {"vacuum_step_hafnia_less_silica_eV": -2.028, "slab_gap_eV": 4.112, "highest_filled_state_shares": {"O": 0.95, "Si": 0.03, "Hf": 0.0, "Y": 0.02, "Ge": 0.0}, "lowest_empty_state_shares": {"O": 0.4, "Si": 0.0, "Hf": 0.6, "Y": 0.0, "Ge": 0.0}, "threshold_shift_V": 0.383, "largest_force_left_eV_per_angstrom": 0.08, "dopants": {"Ge": {"effective_coordination_number": 4.51, "oxygen_bond_angstrom": 1.805, "share_of_its_oxygens_on_Si": 0.78, "share_of_its_oxygens_on_Hf": 0.22}, "Y": {"effective_coordination_number": 5.03, "oxygen_bond_angstrom": 2.244, "share_of_its_oxygens_on_Si": 0.44, "share_of_its_oxygens_on_Hf": 0.67}}, "Si_O_Si_bridges": 40, "oxygens_on_one_Si": 17, "O_O_bonds": 0}, "structure_from_the_learned_potentials": {"cell_angstrom": [10.5, 10.5, 29.0], "elements": "O Si Si O O Si Si O O Si O O Si O O O O O Si O O O O O O O O O Si O O Si O O O Si Si O O O Si O O O Si O O Si O O Si Si Si O Si O O O O Si O O Si Si Si O Si Si O O O O O O Hf O Hf Hf O O O O Hf Hf O Hf O O O O O O Hf Hf O O Hf Hf O O Hf O O Hf Hf O O O O Hf Hf O O Hf O O Hf O O O O O Hf O O Hf O Hf O Hf O O O O Hf O O O Hf O O O O Hf Y Y O O Y Ge O O Y O Y O O O Y O O Ge O O O", "tags": "011101000001011010001111010101010000000011110111101000111001010111011001112211222121221112221211221122122221111211211122121212111222221211221121111111111111111111111", "positions_angstrom": [[0.079, 10.281, 7.662], [8.966, 1.837, 14.52], [7.63, 5.7, 10.877], [0.918, 3.398, 9.77], [1.404, 2.57, 7.459], [7.312, 3.308, 9.069], [5.028, 10.358, 7.027], [2.867, 2.865, 5.348], [10.083, 4.404, 7.682], [9.795, 4.608, 6.071], [2.537, 8.238, 8.431], [8.886, 3.083, 9.404], [1.362, 2.436, 5.837], [8.371, 7.091, 10.531], [3.348, 9.811, 11.026], [9.0, 10.304, 5.503], [8.467, 4.991, 12.049], [5.268, 10.115, 8.606], [1.043, 3.939, 8.258], [8.203, 4.44, 5.72], [8.47, 9.397, 9.402], [6.059, 5.939, 11.524], [5.226, 2.57, 12.411], [0.21, 8.551, 10.131], [4.459, 1.349, 6.723], [3.821, 2.964, 14.454], [0.972, 0.906, 5.447], [4.767, 7.843, 10.16], [0.024, 10.211, 6.025], [1.81, 7.028, 13.182], [4.045, 9.175, 6.494], [2.687, 9.949, 12.544], [6.815, 3.069, 7.503], [0.403, 8.743, 5.504], [2.076, 5.134, 7.864], [9.358, 0.05, 8.715], [3.682, 5.298, 8.086], [0.218, 3.483, 5.31], [10.279, 6.094, 5.621], [7.656, 1.917, 5.384], [4.661, 6.344, 10.707], [9.012, 9.187, 12.023], [7.246, 10.034, 16.567], [3.033, 0.962, 13.122], [0.621, 7.326, 6.244], [4.295, 5.3, 9.557], [1.057, 9.925, 12.614], [4.806, 9.503, 10.165], [5.943, 9.995, 11.15], [2.228, 7.192, 6.033], [2.889, 7.421, 14.447], [4.264, 2.882, 6.195], [7.805, 0.562, 6.249], [8.265, 0.832, 7.794], [10.113, 2.53, 10.255], [6.549, 2.335, 10.053], [7.234, 4.913, 9.517], [6.435, 10.212, 6.244], [4.238, 3.925, 7.452], [1.866, 6.124, 11.846], [4.31, 6.599, 7.332], [1.724, 6.641, 10.285], [3.308, 7.849, 7.042], [4.419, 1.74, 13.555], [1.165, 7.694, 9.148], [10.046, 0.93, 9.917], [7.058, 3.302, 5.932], [9.142, 8.507, 10.582], [3.552, 5.838, 11.837], [5.545, 3.432, 5.315], [0.199, 7.421, 7.828], [9.984, 2.669, 11.859], [1.762, 7.162, 15.72], [1.864, 9.226, 18.596], [4.172, 3.897, 22.164], [0.29, 3.9, 23.638], [5.744, 9.108, 19.607], [2.799, 7.636, 17.583], [5.587, 5.652, 21.681], [3.058, 5.647, 21.876], [2.732, 0.396, 23.687], [9.202, 6.497, 16.003], [6.836, 2.146, 23.264], [10.487, 5.474, 19.437], [8.309, 5.647, 21.876], [6.836, 9.146, 23.264], [4.806, 3.956, 19.903], [4.038, 6.006, 17.822], [6.584, 7.779, 15.626], [7.981, 7.396, 23.688], [5.541, 3.9, 23.636], [5.585, 2.15, 21.679], [0.495, 5.508, 16.148], [1.587, 9.145, 23.266], [3.332, 8.896, 13.664], [10.07, 1.706, 17.786], [1.586, 5.646, 23.267], [4.173, 7.397, 22.165], [6.269, 4.812, 15.106], [1.232, 6.481, 18.105], [1.586, 2.146, 23.264], [0.291, 0.4, 23.638], [3.042, 0.538, 16.271], [9.424, 3.897, 22.164], [9.423, 7.399, 22.164], [0.29, 7.402, 23.64], [0.336, 2.151, 21.681], [9.768, 0.42, 20.024], [6.934, 0.24, 19.307], [5.404, 6.28, 16.101], [5.556, 5.947, 19.471], [3.059, 9.146, 21.876], [1.434, 4.12, 19.626], [8.293, 0.798, 17.766], [7.982, 0.396, 23.687], [9.416, 3.856, 20.098], [8.518, 8.364, 16.123], [4.287, 7.446, 20.025], [2.731, 7.394, 23.689], [3.058, 2.149, 21.875], [0.285, 4.414, 14.453], [8.308, 9.148, 21.876], [3.236, 0.398, 18.237], [2.732, 3.896, 23.69], [9.799, 7.369, 20.011], [9.422, 0.398, 22.163], [4.432, 0.382, 20.046], [5.802, 2.041, 19.521], [4.529, 9.206, 17.954], [4.172, 0.398, 22.163], [5.54, 0.401, 23.637], [0.338, 5.652, 21.682], [8.309, 2.148, 21.874], [5.54, 7.4, 23.64], [0.014, 9.135, 19.429], [0.337, 9.15, 21.68], [6.467, 5.416, 17.698], [9.641, 9.087, 14.721], [6.837, 5.646, 23.266], [5.587, 9.15, 21.681], [9.37, 9.271, 17.805], [4.527, 2.025, 18.008], [7.982, 3.896, 23.689], [0.213, 2.33, 19.522], [5.236, 9.763, 15.716], [5.051, 4.593, 13.331], [0.769, 4.976, 11.977], [5.495, 0.688, 14.105], [3.092, 3.79, 18.34], [9.882, 4.183, 12.869], [9.828, 4.683, 17.651], [8.209, 1.9, 15.945], [7.894, 4.092, 16.658], [6.825, 7.489, 19.416], [1.889, 2.199, 15.276], [3.917, 7.978, 15.872], [7.319, 2.587, 18.327], [8.47, 0.707, 13.41], [6.878, 1.204, 11.801], [2.045, 1.743, 18.995], [0.016, 1.298, 14.534], [9.927, 10.041, 13.304], [3.971, 6.118, 14.459], [1.891, 3.957, 16.554], [8.613, 3.314, 13.956]]}, "structure_after_r2SCAN": {"cell_angstrom": [10.5, 10.5, 29.0], "elements": "O Si Si O O Si Si O O Si O O Si O O O O O Si O O O O O O O O O Si O O Si O O O Si Si O O O Si O O O Si O O Si O O Si Si Si O Si O O O O Si O O Si Si Si O Si Si O O O O O O Hf O Hf Hf O O O O Hf Hf O Hf O O O O O O Hf Hf O O Hf Hf O O Hf O O Hf Hf O O O O Hf Hf O O Hf O O Hf O O O O O Hf O O Hf O Hf O Hf O O O O Hf O O O Hf O O O O Hf Y Y O O Y Ge O O Y O Y O O O Y O O Ge O O O", "tags": "011101000001011010001111010101010000000011110111101000111001010111011001112211222121221112221211221122122221111211211122121212111222221211221121111111111111111111111", "positions_angstrom": [[0.079, 10.281, 7.662], [8.878, 1.954, 14.343], [7.606, 5.752, 10.784], [0.911, 3.407, 9.765], [1.404, 2.57, 7.459], [7.296, 3.317, 9.054], [5.028, 10.358, 7.027], [2.867, 2.865, 5.348], [10.083, 4.404, 7.682], [9.795, 4.608, 6.071], [2.537, 8.238, 8.431], [8.862, 3.096, 9.418], [1.362, 2.436, 5.837], [8.337, 7.127, 10.4], [3.271, 9.883, 10.856], [9.0, 10.304, 5.503], [8.502, 5.092, 11.927], [5.268, 10.115, 8.606], [1.043, 3.939, 8.258], [8.203, 4.44, 5.72], [8.443, 9.431, 9.402], [6.059, 6.011, 11.458], [5.072, 2.779, 12.224], [0.194, 8.584, 10.103], [4.459, 1.349, 6.723], [3.647, 3.157, 14.258], [0.972, 0.906, 5.447], [4.742, 7.888, 10.106], [0.024, 10.211, 6.025], [1.777, 7.142, 13.098], [4.045, 9.175, 6.494], [2.613, 10.091, 12.356], [6.815, 3.069, 7.503], [0.403, 8.743, 5.504], [2.076, 5.134, 7.864], [9.358, 0.05, 8.715], [3.682, 5.298, 8.086], [0.218, 3.483, 5.31], [10.279, 6.094, 5.621], [7.656, 1.917, 5.384], [4.655, 6.4, 10.654], [8.995, 9.127, 12.021], [7.162, 10.228, 16.516], [2.937, 1.117, 12.864], [0.621, 7.326, 6.244], [4.291, 5.308, 9.554], [0.992, 10.046, 12.452], [4.767, 9.543, 10.124], [5.852, 10.022, 11.173], [2.228, 7.192, 6.033], [2.89, 7.636, 14.301], [4.264, 2.882, 6.195], [7.805, 0.562, 6.249], [8.265, 0.832, 7.794], [10.106, 2.539, 10.24], [6.5, 2.344, 10.002], [7.198, 4.923, 9.461], [6.435, 10.212, 6.244], [4.238, 3.925, 7.452], [1.858, 6.187, 11.799], [4.31, 6.599, 7.332], [1.687, 6.651, 10.24], [3.308, 7.849, 7.042], [4.246, 1.948, 13.35], [1.152, 7.723, 9.129], [10.05, 0.941, 9.908], [7.058, 3.302, 5.932], [9.124, 8.518, 10.549], [3.541, 5.941, 11.79], [5.545, 3.432, 5.315], [0.199, 7.421, 7.828], [10.018, 2.719, 11.839], [1.771, 7.489, 15.576], [1.88, 9.596, 18.363], [4.143, 4.306, 21.868], [0.261, 4.309, 23.343], [5.722, 9.509, 19.31], [2.854, 7.983, 17.411], [5.558, 6.061, 21.386], [3.029, 6.056, 21.58], [2.703, 0.805, 23.391], [9.179, 6.76, 15.837], [6.806, 2.555, 22.969], [10.502, 5.87, 19.196], [8.28, 6.056, 21.581], [6.807, 9.554, 22.969], [4.798, 4.341, 19.646], [4.095, 6.324, 17.598], [6.592, 8.043, 15.352], [7.952, 7.804, 23.392], [5.512, 4.309, 23.341], [5.556, 2.559, 21.383], [0.508, 5.827, 15.94], [1.558, 9.553, 22.97], [3.29, 9.068, 13.477], [10.014, 2.13, 17.454], [1.557, 6.055, 22.971], [4.144, 7.806, 21.87], [6.272, 5.02, 14.943], [1.294, 6.827, 17.928], [1.557, 2.555, 22.969], [0.262, 0.809, 23.342], [2.976, 0.857, 16.009], [9.394, 4.306, 21.869], [9.394, 7.807, 21.869], [0.261, 7.81, 23.345], [0.307, 2.56, 21.385], [9.741, 0.826, 19.702], [6.919, 0.631, 19.136], [5.447, 6.54, 15.889], [5.571, 6.32, 19.192], [3.03, 9.555, 21.581], [1.424, 4.481, 19.422], [8.287, 1.072, 17.585], [7.953, 0.804, 23.391], [9.375, 4.264, 19.824], [8.477, 8.603, 15.996], [4.253, 7.838, 19.709], [2.702, 7.803, 23.393], [3.029, 2.558, 21.58], [0.151, 4.549, 14.399], [8.279, 9.556, 21.581], [3.209, 0.78, 17.946], [2.703, 4.305, 23.394], [9.787, 7.772, 19.735], [9.393, 0.807, 21.868], [4.393, 0.776, 19.761], [5.782, 2.431, 19.239], [4.503, 9.599, 17.674], [4.142, 0.806, 21.868], [5.511, 0.81, 23.341], [0.308, 6.06, 21.386], [8.279, 2.557, 21.579], [5.511, 7.809, 23.344], [0.044, 9.524, 19.179], [0.308, 9.559, 21.385], [6.55, 5.739, 17.48], [9.643, 9.31, 14.651], [6.808, 6.055, 22.97], [5.558, 9.559, 21.386], [9.398, 9.63, 17.576], [4.509, 2.414, 17.732], [7.953, 4.305, 23.393], [0.164, 2.752, 19.199], [5.251, 9.995, 15.482], [4.99, 4.732, 13.239], [0.822, 4.995, 11.976], [5.392, 0.95, 13.896], [3.079, 4.167, 18.117], [9.852, 4.261, 12.77], [9.891, 4.995, 17.445], [8.076, 2.03, 15.739], [7.949, 4.334, 16.412], [6.802, 7.894, 19.116], [1.712, 2.508, 15.172], [3.954, 8.227, 15.68], [7.328, 2.921, 18.091], [8.406, 0.797, 13.244], [6.704, 1.291, 11.786], [1.976, 2.133, 18.623], [-0.068, 1.451, 14.382], [9.889, 10.164, 13.167], [3.952, 6.319, 14.347], [1.906, 4.336, 16.343], [8.518, 3.432, 13.794]]}, "run_times": ["melt and quench of 2 cells with the learned potential PET-MAD, 64 runs (165 atoms): 2,286 to 6,324 s each on 4 vCPUs (AMD EPYC, Intel Xeon).", "r²SCAN relaxation, 128 runs (165 atoms): 93 to 1,275 s each on 16 vCPUs (AMD EPYC, Intel Xeon).", "HSE06 single point, 4 runs (165 atoms): 415 to 929 s each on 16 vCPUs (AMD EPYC, Intel Xeon)."]}